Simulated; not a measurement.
{"step": "Rh(acac)(CO)2* + O* → Rh(acac)(CO)* + CO2*", "covered_by": "O*, 8 in the cell, or 5.1 a nm²", "abbreviations": {"acac": "acetylacetonate, C5H7O2"}, "face": "Rh(111)", "about": "Part of a network of reactions for the thermal atomic layer deposition of Rh on itself. The slab was cut from the crystal at rev-vdW-DF2's lattice (a = 3.811 Å), and is 6.6 Å thick, with its lowest 50% of atoms held. In rev-vdW-DF2's tests of this slab with Cl, CO and an adatom, a finer k-mesh than the energies' moved an energy of adsorption by up to 0.01 eV (0.6%), a wider cell (where the site was the same) by 0.04 eV (2.1%), and more held layers by 0.06 eV (3.0%), where the percentages are of those energies' mean size. The clean slab has no moment in rev-vdW-DF2, but r²SCAN+rVV10 has a magnetic state that is 3 meV an atom lower, which isn't used.", "method": "Plane-wave PAW DFT in our DFT code. rev-vdW-DF2 made the structures and vibrations, from starts that learned potentials proposed, and r²SCAN+rVV10, optB88-vdW and RPBE are single points on those structures. optB88-vdW is close kin to rev-vdW-DF2, so their agreement shows little. RPBE has no dispersion, so it binds large fragments too weakly, to the slab and to each other. A star marks what is adsorbed. Energies are electronic, with no zero-point energy unless they say so. PET-MAD ran with D3 dispersion. The slab is Rh100, with its lowest 50 atoms held, in a cell of 1.57 nm² by 25 Å, with a dipole correction. Its k-mesh is 2×2 shifted for structures and 3×3 for energies, which are extrapolated from a Gaussian smearing of 0.2 eV. Each energy had a search for lower electronic states. rev-vdW-DF2's also tested for a magnet, and the other methods have spin only where it found one. In a bond or a structure the slab's atoms are marked (s) and the layer's (l), and z is from the slab's highest atom under the layer alone. Atoms count as bonded within 1.22 times the sum of their covalent radii plus 0.1 Å, and hollows of different stacking aren't told apart. Wavenumbers are with the slab held still, so by the reduced mass the stretch of a bond to one of its atoms is too low, by up to about half where that atom is much the lighter. The layer is held still too, so the stretch of a heavy atom's bond to one of its light atoms can be several times too low. The layer's copies are spectators, and whatever the equation names is added to them. Every structure has that same count, which stay whole on the slab but are arranged anew, and its energy is taken against the layer alone, as its own search arranged it, which needn't be the lowest way. What is added can squeeze the spectators into the rest of a small cell, which can cost more than on a wide face at this coverage. Only a metal atom that is added, bare or in a complex, may bond to spectators, and not if one of its ligands is their like. Any other bond to one counts as another species, and so as another step. Whether such a layer would form, or last at a process's temperature, isn't tested here. Each reactant and product is at its lowest found, in a cell of its own with the whole layer. But Rh(acac)(CO)2* was sought by landing the free molecule, so a lower form may lie behind a barrier. A path may pass through such a form, and the values still count from the given one.", "the_layer_alone_in_rev-vdW-DF2": {"copies_by_their_bonds": {"O to 3 Rh": 8}}, "search": "The learned potential PET-MAD began 18 scans and 40 guesses with the bonds half made, tried tops in 160 further arrangements of the spectators, and refined the lowest. DFT tried 2 of its lowest paths, and a lower one may exist. Moves between sites, of the spectators too, are taken to be faster than the step.", "known_errors": ["Against 15 barriers of small molecules on Ru, Rh, Ir and NiAl, derived from measurements (three are those of functionals that match molecular beams, one of them RPBE), the mean absolute error was 0.41 eV (46% of the mean size) in rev-vdW-DF2, 0.50 (55%) in r²SCAN+rVV10, 0.35 (39%) in optB88-vdW and 0.16 (18%) in RPBE. On average rev-vdW-DF2 put the 7 from the gas 0.56 eV (77%) too low, the 5 splittings on the surface 0.29 eV (31%) too low and the 3 recombinations 0.28 eV (22%) too high. In rev-vdW-DF2, 29 differences between them of over 0.2 eV (0.87 on average) were 58% off, and 86% had the right sign. So rev-vdW-DF2 missed our pass mark (0.2 eV and 25%, with differences under 50% off and 85% right in sign). RPBE met it. Trends between faces are barely tested. No measured case had a halogen, a precursor or a large ligand, or was on Mo or a silicide.", "In all 26 whole reactions that were checked against tabulated enthalpies (of metal halides, carbonyls and RuO₄), all four methods put the way from the gaseous precursor to the film too far uphill, by a mean 1.6 to 1.9 eV a molecule (47% to 57% of the mean size). Their spread doesn't show this error, and how it's shared among the steps is unknown.", "That check is of clean faces. Among spectators only two values were checked, water's binding among O on Ru and CO's barrier to burning among O on Rh (with 0.44 of a layer, against the measured 0.5), and the mean absolute error was 0.18 eV (20% of the mean size) in rev-vdW-DF2, 0.33 (37%) in r²SCAN+rVV10, 0.18 (21%) in optB88-vdW and 0.27 (30%) in RPBE. These are too few for a pass.", "A lower arrangement may exist. A fragment that is no step's reactant has seldom had such a start.", "Of 161 random states and tops on covered faces, a search twice as long from another seed found one lower by over 0.1 eV for 29 (18%), by 1.12 eV at most, and only a higher one for 25. It found one for 1 of the 2 that had none.", "In 14 random cases with no spin in the narrower cells, VASP's r²SCAN+rVV10 gave the saddles' heights over their two ends within 0.008 eV of this program's on average (1.0% of their mean size), and 0.04 eV at worst."], "outcome": "The top is a saddle that was converged on DFT's forces, with a negative curvature along its mode. DFT relaxations from its two sides gave the structures before and after it. Those could stop at 0.05 eV/Å, so either may be a shelf and no true minimum. It's the highest point of a path of several stages, not all of which DFT followed.", "top_above_the_reactants_eV": {"covered": {"rev-vdW-DF2": 1.36, "r²SCAN+rVV10": 1.39, "optB88-vdW": 1.37, "RPBE": 1.51, "range": "0.15 eV, 11% of their mean size (0.03 eV without RPBE)"}, "clean": {"rev-vdW-DF2": 1.23, "r²SCAN+rVV10": 1.29, "optB88-vdW": 1.23, "RPBE": 1.32}}, "rates": {"about": "By transition-state theory, at kT/h over the highest in free energy of the top and the two sides, with no tunnelling, diffusion or count of equivalent paths. Where two fragments meet, a constant is per site, and is to be multiplied by both coverages. The adsorbate's atoms vibrate harmonically on a rigid slab, with imaginary modes and those under 50 cm⁻¹ raised to that, which understates the entropy of what is loosely bound. They leave out the layer's own vibrations and the entropy of its arrangements. The products apart have no energy here, so no rise to them is counted.", "°C": [200, 300, 400], "forward": {"rev-vdW-DF2_zero_point_change_to_the_top_eV": -0.04, "rev-vdW-DF2_prefactor_over_the_top_at_300_°C_per_s": "1.1e+13", "log10_rate_constant_per_s": {"rev-vdW-DF2": [-1.1, 1.4, 3.2], "r²SCAN+rVV10": [-1.3, 1.2, 3.0], "optB88-vdW": [-1.2, 1.3, 3.1], "RPBE": [-2.6, 0.1, 2.1], "range": [1.5, 1.3, 1.1], "range_without_RPBE": [0.2, 0.2, 0.2]}}}, "in_rev-vdW-DF2": {"apart": {"Rh(acac)(CO)2*": "Rh to 3 Rh; C to 1 Rh (×3)", "O*": "O to 3 Rh"}, "along_the_path": {"before": {"eV_against_the_top_on_the_structures_mesh": -0.88, "parting_Rh1–C18_Å": 1.98, "forming_C18–O20_Å": 2.63, "bonded": "Rh to 3 Rh; C to 1 Rh (×3); O to 3 Rh"}, "top": {"eV_against_the_top_on_the_structures_mesh": 0.0, "parting_Rh1–C18_Å": 2.04, "forming_C18–O20_Å": 1.66, "bonded": "Rh to 3 Rh; C to 1 Rh (×3); O to 3 Rh"}, "after": {"eV_against_the_top_on_the_structures_mesh": -0.33, "parting_Rh1–C18_Å": 2.79, "forming_C18–O20_Å": 1.3, "bonded": "Rh to 3 Rh; C to 1 Rh (×3); O to 1 Rh"}}, "at_the_top": {"bonds_to_the_slab_Å": {"Rh1–Rh(s)": [2.59, 2.69, 2.79], "C8–Rh(s)": [2.29], "C16–Rh(s)": [1.97], "C18–Rh(s)": [2.2], "O20–Rh(s)": [2.09, 2.11, 2.29]}, "own_bonds_Å": {"C2–C6": 1.5, "Rh1–O7": 2.1, "C6–O7": 1.27, "C6–C8": 1.45, "C8–C10": 1.48, "C10–C11": 1.5, "Rh1–O15": 2.12, "C10–O15": 1.27, "Rh1–C16": 2.0, "C16–O17": 1.18, "Rh1–C18": 2.04, "C18–O19": 1.19, "C18–O20": 1.66}, "bader_charge_e": -0.62, "bader_charges_e": {"Rh1": 0.66, "C2": 0.01, "C6": 0.8, "O7": -1.08, "C8": -0.13, "C10": 0.8, "C11": 0.0, "O15": -1.07, "C16": 0.86, "O17": -1.06, "C18": 1.04, "O19": -1.07, "O20": -0.77}, "work_function_eV": {"the_layer_alone": 6.08, "with_it": 5.54}, "wavenumbers_cm-1": "377i 52 62 79 85 110 112 123 124 146 157 163 174 182 211 220 236 245 254 275 314 341 383 395 427 434 466 480 511 567 607 609 658 828 893 928 969 982 990 1004 1148 1195 1332 1338 1341 1394 1400 1418 1422 1457 1491 1754 1832 2926 2940 2996 3014 3027 3048 3060", "to_the_nearest_spectators_Å": ["H9–O(l) 2.54", "H4–O(l) 2.69", "H14–O(l) 2.76"], "structure_Å": "Rh1 0.00 0.00 2.13; C2 -4.08 -1.08 3.37; H3 -4.05 -0.95 4.46; H4 -5.05 -0.73 3.00; H5 -3.94 -2.14 3.15; C6 -2.94 -0.28 2.79; O7 -1.79 -0.81 2.86; C8 -3.18 1.07 2.32; H9 -4.19 1.44 2.54; C10 -2.14 2.06 2.68; C11 -2.59 3.40 3.19; H12 -2.72 3.30 4.28; H13 -3.55 3.71 2.76; H14 -1.82 4.16 3.01; O15 -0.90 1.81 2.78; C16 0.65 -1.89 2.01; O17 0.95 -2.65 2.85; C18 1.92 0.71 2.17; O19 2.31 1.45 3.01; O20 3.12 -0.16 1.44; Rh(s) 0.38 -1.69 0.07; Rh(s) -1.01 0.69 -0.16; Rh(s) 1.62 0.78 -0.01; Rh(s) -3.60 0.67 0.10; Rh(s) 4.38 0.69 -0.03; Rh(s) 3.06 -1.62 -0.05; O(l) -6.26 2.18 1.27; O(l) -6.38 -2.28 1.25; O(l) 0.28 4.46 1.24"}}, "notes": ["Some of the clean face's values are from a cell of another width."], "doubts": ["Some of these results are doubtful; see the notes after them."], "notes_on_the_results": {"doubts": ["Past the top the new bond has formed, but the products are still joined. DFT didn't follow the rest of the way, so the barrier may be too low.", "On the clean face, past the top the new bond has formed, but the products are still joined. DFT didn't follow the rest of the way, so the barrier may be too low."]}, "run_times": ["a search for a fragment's layers with the learned potential PET-MAD (133 atoms): 1,316 s on 16 vCPUs (AMD EPYC).", "anneals by molecular dynamics, and relaxations with a learned potential, and not DFT (108 atoms): 112 s on one shared H100.", "relaxations with a learned potential, and not DFT (108 atoms): 1 s on one shared H100.", "rev-vdW-DF2 relaxation of a slab in our DFT code, 4 runs (108 atoms): 73 to 109 s each on 16 vCPUs (AMD EPYC).", "rev-vdW-DF2 single point on a slab in our DFT code, with a search for lower electronic states, 4 runs (108 to 128 atoms): 47 to 1,391 s each on 16 vCPUs (AMD EPYC).", "a search for a fragment's poses with the learned potential PET-MAD (119 atoms): 940 s on 16 vCPUs (AMD EPYC).", "a search for a step's saddles with the learned potential PET-MAD, 2 runs (120 to 128 atoms): 4,645 to 5,006 s each on 16 vCPUs (AMD EPYC).", "a search for a fragment's poses among spectators with the learned potential PET-MAD (127 atoms): 1,226 s on 16 vCPUs (AMD EPYC).", "rev-vdW-DF2 search for a saddle and its ends in our DFT code, with the learned potential PET-MAD choosing the steps (128 atoms): 2,129 s on 16 vCPUs (AMD EPYC).", "r²SCAN+rVV10 single point on a slab in our DFT code, with a search for lower electronic states, 2 runs (108 to 128 atoms): 278 to 535 s each on 16 vCPUs (AMD EPYC).", "optB88-vdW single point on a slab in our DFT code, with a search for lower electronic states, 2 runs (108 to 128 atoms): 90 to 179 s each on 16 vCPUs (AMD EPYC).", "RPBE single point on a slab in our DFT code, with a search for lower electronic states, 2 runs (108 to 128 atoms): 76 to 130 s each on 16 vCPUs (AMD EPYC).", "rev-vdW-DF2 force constants of an adsorbate by finite differences in our DFT code, 4 runs (128 atoms): 1,437 to 1,670 s each on 16 vCPUs (AMD EPYC)."]}